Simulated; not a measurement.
{"series": "Nb(Cp)* → Nb(cyclo[CCHCHCHCH])* + H* (Cp is cyclopentadienyl, C5H5) on NbSi₂(10-12)", "what_changes": "the layer that covers the face", "about": "These values are gathered from the members' own records, and the series may have further members that aren't given here. A pair of members is compared in the methods that have both. The methods disagree on it if two put it in opposite orders, each by more than any stated margin, and it's otherwise too close to tell if one is within that margin. Signs are counted likewise. A percentage is null where the mean size is within the margin. Agreement between methods doesn't show that they're right.", "quantities": [{"quantity": "the top above the reactants, in eV", "methods_and_checks": ["Plane-wave PAW DFT. rev-vdW-DF2 made the structures and vibrations, from starts that learned potentials proposed, and r²SCAN+rVV10, optB88-vdW and RPBE are single points on those structures. optB88-vdW is close kin to rev-vdW-DF2, so their agreement shows little. RPBE has no dispersion, so it binds large fragments too weakly, to the slab and to each other. A star marks what is adsorbed. Energies are electronic, with no zero-point energy unless they say so. PET-MAD ran with D3 dispersion. A covered cell keeps its whole layer, and no barrier to getting through that is counted. Against 15 barriers of small molecules on Ru, Rh, Ir and NiAl, derived from measurements (three are those of functionals that match molecular beams, one of them RPBE), the mean absolute error was 0.41 eV (46% of the mean size) in rev-vdW-DF2, 0.50 (55%) in r²SCAN+rVV10, 0.35 (39%) in optB88-vdW and 0.16 (18%) in RPBE. On average rev-vdW-DF2 put the 7 from the gas 0.56 eV (77%) too low, the 5 splittings on the surface 0.29 eV (31%) too low and the 3 recombinations 0.28 eV (22%) too high. In rev-vdW-DF2, 29 differences between them of over 0.2 eV (0.87 on average) were 58% off, and 86% had the right sign. So rev-vdW-DF2 missed our pass mark (0.2 eV and 25%, with differences under 50% off and 85% right in sign). RPBE met it. Trends between faces are barely tested. No measured case had a halogen, a precursor or a large ligand, or was on Mo or a silicide. That check is of clean faces. Among spectators only two values were checked, water's binding among O on Ru and CO's barrier to burning among O on Rh (with 0.44 of a layer, against the measured 0.5), and the mean absolute error was 0.18 eV (20% of the mean size) in rev-vdW-DF2, 0.33 (37%) in r²SCAN+rVV10, 0.18 (21%) in optB88-vdW and 0.27 (30%) in RPBE. These are too few for a pass."], "members": [{"member": "none", "rev-vdW-DF2": 1.55, "r²SCAN+rVV10": 1.67, "optB88-vdW": 1.66, "RPBE": 1.77}, {"member": "Si*, 24 in the cell, or 15.6 a nm²", "note": "The saddle's mode hardly changes the reacting C–H distance, so it's mainly another motion, such as a turn, a slide or an approach to the slab. Its own record lists doubts.", "rev-vdW-DF2": 1.54, "r²SCAN+rVV10": 1.72, "optB88-vdW": 1.57, "RPBE": 1.61}], "agreement": {"margin": 0.05, "all methods but RPBE": {"on_each_member's_sign": {"agree": 2, "disagree": 0}, "on_each_pair's_order": {"agree": 0, "disagree": 0, "too_close_to_tell": 1}}, "all methods": {"on_each_member's_sign": {"agree": 2, "disagree": 0}, "on_each_pair's_order": {"agree": 0, "disagree": 0, "too_close_to_tell": 1}}, "r²SCAN+rVV10 against rev-vdW-DF2": {"on_each_member's_sign": {"agree": 2, "disagree": 0}, "on_each_pair's_order": {"agree": 0, "disagree": 0, "too_close_to_tell": 1}, "mean_difference": 0.15, "mean_absolute_difference_as_percent_of_the_mean_size": 9.7, "mean_absolute_difference_in_changes_between_members_as_percent_of_their_mean_size": null}, "optB88-vdW against rev-vdW-DF2": {"on_each_member's_sign": {"agree": 2, "disagree": 0}, "on_each_pair's_order": {"agree": 0, "disagree": 0, "too_close_to_tell": 1}, "mean_difference": 0.07, "mean_absolute_difference_as_percent_of_the_mean_size": 4.5, "mean_absolute_difference_in_changes_between_members_as_percent_of_their_mean_size": null}, "RPBE against rev-vdW-DF2": {"on_each_member's_sign": {"agree": 2, "disagree": 0}, "on_each_pair's_order": {"agree": 0, "disagree": 0, "too_close_to_tell": 1}, "mean_difference": 0.145, "mean_absolute_difference_as_percent_of_the_mean_size": 9.4, "mean_absolute_difference_in_changes_between_members_as_percent_of_their_mean_size": null}}}]}